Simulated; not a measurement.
{"fragment": "NH2NH", "formula": "H3N2", "covered_by": "NH*, 14 in the cell, or 12.6 a nm²", "face": "Mo(321)", "about": "Part of a network of reactions for the thermal atomic layer deposition of Mo on itself. The slab was cut from the crystal at rev-vdW-DF2's lattice (a = 3.149 Å), and is 8.2 Å thick, with its lowest 45% of atoms held. It has narrow (110) terraces, between close-packed steps. In rev-vdW-DF2's tests of this slab with Cl, CO and an adatom, a finer k-mesh than the energies' moved an energy of adsorption by up to 0.02 eV (0.9%), a wider cell (where the site was the same) by 0.010 eV (0.5%), and more held layers by 0.007 eV (0.4%), where the percentages are of those energies' mean size.", "method": "Plane-wave PAW DFT in our DFT code. rev-vdW-DF2 made the structures and vibrations, from starts that learned potentials proposed, and r²SCAN+rVV10, optB88-vdW and RPBE are single points on those structures. optB88-vdW is close kin to rev-vdW-DF2, so their agreement shows little. RPBE has no dispersion, so it binds large fragments too weakly, to the slab and to each other. A star marks what is adsorbed. Energies are electronic, with no zero-point energy unless they say so. PET-MAD ran with D3 dispersion. The slab is Mo66, with its lowest 30 atoms held, in a cell of 1.11 nm² by 25 Å, with a dipole correction. Its k-mesh is 2×2 shifted for structures and 3×3 for energies, which are extrapolated from a Gaussian smearing of 0.2 eV. Each energy had a search for lower electronic states. rev-vdW-DF2's also tested for a magnet, and the other methods have spin only where it found one. In a bond or a structure the slab's atoms are marked (s) and the layer's (l), and z is from the slab's highest atom under the layer alone. Atoms count as bonded within 1.22 times the sum of their covalent radii plus 0.1 Å, and hollows of different stacking aren't told apart. Wavenumbers are with the slab held still, so by the reduced mass the stretch of a bond to one of its atoms is too low, by up to about half where that atom is much the lighter. The layer is held still too, so the stretch of a heavy atom's bond to one of its light atoms can be several times too low. The layer's copies are spectators, and whatever the equation names is added to them. Every structure has that same count, which stay whole on the slab but are arranged anew, and its energy is taken against the layer alone, as its own search arranged it, which needn't be the lowest way. What is added can squeeze the spectators into the rest of a small cell, which can cost more than on a wide face at this coverage. Only a metal atom that is added, bare or in a complex, may bond to spectators, and not if one of its ligands is their like. Any other bond to one counts as another species, and so as another step. Whether such a layer would form, or last at a process's temperature, isn't tested here.", "the_layer_alone_in_rev-vdW-DF2": {"copies_by_their_bonds": {"N to 3 Mo": 6, "N to 4 Mo": 6, "N to 2 Mo": 2}}, "known_errors": ["Against 9 binding energies of H, O and small molecules on Ru, Rh and Ir, derived from measurements, the mean absolute error was 0.33 eV (29% of the mean size) in rev-vdW-DF2, 0.49 (43%) in r²SCAN+rVV10, 0.33 (29%) in optB88-vdW and 0.29 (25%) in RPBE. In rev-vdW-DF2, all of them were too strong. RPBE's error is mostly that of NH₃ and two alkanes, which it binds too weakly or not at all. In rev-vdW-DF2, 7 differences between them of over 0.2 eV (0.61 on average) were 25% off, and 100% had the right sign. So rev-vdW-DF2 missed our pass mark (0.2 eV and 25%, with differences under 50% off and 85% right in sign). Trends between faces are barely tested. No measured case had a halogen, a precursor or a large ligand, or was on Mo or a compound.", "That check is of clean faces. Among spectators only two values were checked, water's binding among O on Ru and CO's barrier to burning among O on Rh (with 0.44 of a layer, against the measured 0.5), and the mean absolute error was 0.18 eV (20% of the mean size) in rev-vdW-DF2, 0.33 (37%) in r²SCAN+rVV10, 0.18 (21%) in optB88-vdW and 0.27 (30%) in RPBE. These are too few for a pass.", "A lower arrangement may exist. A fragment that is no step's reactant has seldom had such a start.", "Of 161 random states and tops on covered faces, a search twice as long from another seed found one lower by over 0.1 eV for 29 (18%), by 1.12 eV at most, and only a higher one for 25. It found one for 1 of the 2 that had none.", "In 14 random cases with no spin in the narrower cells, VASP's r²SCAN+rVV10 gave the saddles' heights over their two ends within 0.008 eV of this program's on average (1.0% of their mean size), and 0.04 eV at worst."], "search": "The learned potential PET-MAD relaxed 68 starts, and then 32 changes to the lowest. Some were set aside, as a spectator broke up (10 starts); two spectators came within bonding distance (2 starts); it bonded to a spectator (1 start). Another learned potential relaxed the lowest again. DFT relaxed 3 of the proposed structures.", "reaction": "2 NH3(g) → NH2NH* + 1.5 H2(g)", "its_energy_eV": {"covered": {"rev-vdW-DF2": 0.29, "r²SCAN+rVV10": 0.24, "optB88-vdW": 0.22, "RPBE": 1.15, "range": "0.93 eV, 196% of their mean size (0.07 eV without RPBE)", "signs": "agree"}, "clean": {"rev-vdW-DF2": -0.35, "r²SCAN+rVV10": -0.35, "optB88-vdW": -0.36, "RPBE": 0.53}}, "rise_from_the_clean_face_eV": {"rev-vdW-DF2": 0.63, "r²SCAN+rVV10": 0.6, "optB88-vdW": 0.58, "RPBE": 0.61, "range": "0.05 eV, 8% of their mean size (0.05 eV without RPBE)", "signs": "agree"}, "in_rev-vdW-DF2": {"bonded": "N to 2 Mo", "bonded_on_the_clean_face": "N to 2 Mo; N to 1 Mo", "bonds_to_the_slab_Å": {"N1–Mo(s)": [2.18, 2.19]}, "own_bonds_Å": {"N1–H2": 1.02, "N1–N3": 1.46, "N3–H4": 1.02, "N3–H5": 1.03}, "bader_charge_e": -0.46, "bader_charges_e": {"N1": -0.8, "H2": 0.34, "N3": -0.65, "H4": 0.33, "H5": 0.32}, "work_function_eV": {"the_layer_alone": 3.3, "with_it": 3.27}, "wavenumbers_cm-1": "118 150 284 291 366 428 714 885 1065 1178 1399 1591 3281 3369 3396", "to_the_nearest_spectators_Å": ["H4–H(l) 1.88", "H4–H(l) 1.99", "H4–H(l) 2.37"], "structure_Å": "N1 0.00 0.00 1.58; H2 -0.51 -0.64 2.20; N3 0.80 0.81 2.48; H4 1.35 1.44 1.89; H5 0.16 1.43 3.00; Mo(s) -1.26 0.74 -0.05; Mo(s) 0.82 -1.19 -0.06; H(l) 2.63 0.67 0.74; H(l) 0.39 2.74 0.73; H(l) 3.16 2.94 1.59"}, "run_times": ["a search for a fragment's layers with the learned potential PET-MAD (114 atoms): 2,376 s on 16 vCPUs (AMD EPYC).", "anneals by molecular dynamics, and relaxations with a learned potential, and not DFT (94 atoms): 99 s on one shared H100.", "relaxations with a learned potential, and not DFT, 2 runs (94 to 99 atoms): 1 s each on one shared H100.", "rev-vdW-DF2 relaxation of a slab in our DFT code, 7 runs (94 to 99 atoms): 85 to 240 s each on 16 vCPUs (AMD EPYC, Intel Xeon).", "rev-vdW-DF2 single point on a slab in our DFT code, with a search for lower electronic states, 3 runs (94 to 99 atoms): 27 to 1,110 s each on 16 vCPUs (AMD EPYC, Intel Xeon).", "a search for a fragment's poses with the learned potential PET-MAD (71 atoms): 134 s on 16 vCPUs (AMD EPYC).", "a search for a fragment's poses among spectators with the learned potential PET-MAD (99 atoms): 337 s on 16 vCPUs (AMD EPYC).", "r²SCAN+rVV10 single point on a slab in our DFT code, with a search for lower electronic states, 2 runs (94 to 99 atoms): 175 to 250 s each on 16 vCPUs (AMD EPYC).", "optB88-vdW single point on a slab in our DFT code, with a search for lower electronic states, 2 runs (94 to 99 atoms): 49 to 75 s each on 16 vCPUs (AMD EPYC).", "RPBE single point on a slab in our DFT code, with a search for lower electronic states, 2 runs (94 to 99 atoms): 51 to 61 s each on 16 vCPUs (AMD EPYC).", "rev-vdW-DF2 force constants of an adsorbate by finite differences in our DFT code (99 atoms): 1,550 s on 16 vCPUs (Intel Xeon)."]}